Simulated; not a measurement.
{"formula": "Mg2Cu2Zn", "space_group": "Immm", "property": "plasma frequency and Fermi velocity", "method": {"name": "r²SCAN", "program": "The DFT code and BoltzTraP2 26.3.1", "known_error": "In our tests on 28 metals, its plasma frequencies missed the measured ones by 13% in the median and were mostly too high, most of all in the magnets Fe and FeSn, at 1.7 and 2.6 times the measured."}, "notes": ["BoltzTraP2 interpolated the bands from 1024 irreducible k-points. The sums over the Fermi surface are at 300 K, without spin–orbit coupling. The plasma frequency is Drude's, unscreened. All electrons are taken to have one mean free path λ, which isn't calculated. Correlations that make electrons heavier are left out."], "structure": {"cell": {"a": 4.05, "b": 5.076, "c": 7.734}, "sites": [["Mg", "4i", 0, 0, 0.3059], ["Cu", "4g", 0, 0.2622, 0], ["Zn", "2b", 0, 0.5, 0.5]], "relaxed_in": "r²SCAN", "starting_structure": "a calculated one from the Alexandria database"}, "values": {"plasma_frequency_eV": 7.62, "rms_fermi_velocity_1e5_m_per_s": 10.3, "resistivity_times_mean_free_path_1e-16_ohm_m2": 9.23, "lowest_plasma_frequency_eV": 6.03, "highest_plasma_frequency_eV": 9.08, "resistivity_times_mean_free_path_along_best_axis_1e-16_ohm_m2": 6.79, "resistivity_times_mean_free_path_along_worst_axis_1e-16_ohm_m2": 13.9}, "ground_state": {"method": "r²SCAN", "program": "dft", "energy_above_hull_meV_per_atom": 65, "magnetic_order": "none"}, "notes_on_the_results": {"notes": ["The plasma frequency is 9.08 eV along a, 7.43 along b and 6.03 along c, with a root mean square of 7.62. On their own k-mesh, these sums have 0.33 states per eV and atom at the Fermi level.", "The resistivity times λ is 6.79 × 10⁻¹⁶ Ω m² along a, 9.44 along b and 13.9 along c, with a harmonic mean of 9.23."]}, "run_times": {"this_property": ["r²SCAN single point with band energies, 4 runs (5 atoms, 576 k-points): from 20 s (bands at 152 k-points) to 29 s (bands at 320 k-points) on 4 vCPUs (Intel Xeon), summing to 99 s.", "r²SCAN single point with band energies (5 atoms, 576 k-points, bands at 1,024 k-points): 12 s on 16 vCPUs (Intel Xeon).", "BoltzTraP2, band interpolation and Boltzmann transport, 3 runs (5 atoms, 4 bands): from 14 s (152 irreducible k-points) to 20 s (1,024 irreducible k-points) on 4 vCPUs (AMD EPYC), summing to 48 s.", "Together these used 13 vCPU-minutes."]}}